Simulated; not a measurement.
{"formula": "Ti5Nb5Si6", "space_group": "Amm2", "property": "relaxed structure and formation energy", "method": {"name": "r²SCAN", "program": "dft", "known_error": "On alloys and other crystals with few anions or none in our tests, it missed measured formation enthalpies by 0.05 eV per atom and volumes by 1.5% on average. Its competing phases and elements may have used any of our builds. Put on one zero, their energies agreed within 0.13 meV per atom in nine of ten, but about one magnetic run in fifty ended in another state."}, "notes": ["The hull is built from a list of measured and predicted phases of these elements, in the same method. Most of those were relaxed by a learned potential and then loosely by DFT, which in a few left the potential's cell as it was.", "In our tests the cohesive energies of 22 transition metals missed by 0.4 eV per atom on average, and a compound carries its elements' errors in proportion.", "The states at the Fermi level are averaged over about 0.1 eV.", "A label such as Ti1 counts that element's sites, in the structure's order.", "The formation energy is relative to ω-Ti (lower in r²SCAN than its usual form), bcc Nb and diamond Si.", "Our list of phases has no other structure of this formula, so none was compared."], "structure": {"cell": {"a": 5.102, "b": 13.191, "c": 7.395}, "sites": [["Ti", "2a", 0, 0, 0], ["Ti", "8f", 0.2487, 0.1663, 0.2682], ["Nb", "2b", 0.5, 0, 0.5448], ["Nb", "4d", 0, 0.1284, 0.6376], ["Nb", "4e", 0.5, 0.1244, 0.8911], ["Si", "2a", 0, 0, 0.366], ["Si", "2b", 0.5, 0, 0.1688], ["Si", "4d", 0, 0.1963, 0.9644], ["Si", "4e", 0.5, 0.2006, 0.5682]], "relaxed_in": "r²SCAN", "before_relaxation": {"source": "a calculated one from the Alexandria database", "space_group": "Amm2", "cell": {"a": 5.124, "b": 13.223, "c": 7.416}, "sites": [["Ti", "2a", 0, 0, 0], ["Ti", "8f", 0.2487, 0.1663, 0.2698], ["Nb", "2b", 0.5, 0, 0.5454], ["Nb", "4d", 0, 0.1281, 0.6389], ["Nb", "4e", 0.5, 0.1248, 0.8936], ["Si", "2a", 0, 0, 0.3667], ["Si", "2b", 0.5, 0, 0.1704], ["Si", "4d", 0, 0.196, 0.9659], ["Si", "4e", 0.5, 0.2002, 0.5703]]}}, "values": {"formation_energy_eV_per_atom": -0.731, "energy_above_hull_meV_per_atom": 70, "cohesive_energy_eV_per_atom": 5.96, "band_gap_eV": 0.0, "states_at_fermi_level_per_eV_per_atom": 0.71, "unenhanced_sommerfeld_coefficient_mJ_per_K2_per_mol_of_atoms": 1.67, "density_g_per_cm3": 5.82, "volume_Å3_per_atom": 15.55, "magnetic_order": "none", "dimensions_of_bonding": 3, "is_polar": true, "nearest_neighbours_Å": {"Ti–Ti": 2.54, "Nb–Si": 2.58, "Ti–Si": 2.6}, "neighbours": {"Ti1": "5 Si (2 at 2.60, 1 at 2.71 and 2 at 2.84 Å), 6 Nb (4 at 3.14 and 2 at 3.17 Å) and 4 Ti at 3.22 Å", "Ti2": "3 Ti (1 at 2.54, 1 at 2.56 and 1 at 3.22 Å), 6 Si at 2.60 to 2.65 Å and 5 Nb at 3.05 to 3.26 Å", "Nb1": "5 Si (2 at 2.65, 1 at 2.78 and 2 at 2.87 Å), 6 Nb (2 at 3.04 and 4 at 3.14 Å) and 4 Ti at 3.26 Å", "Nb2": "5 Si at 2.58 to 2.77 Å, 5 Ti (2 at 3.05, 2 at 3.14 and 1 at 3.17 Å) and 5 Nb (2 at 3.14, 2 at 3.17 and 1 at 3.39 Å)", "Nb3": "5 Si at 2.59 to 2.77 Å, 4 Nb (1 at 3.04, 2 at 3.17 and 1 at 3.28 Å) and 6 Ti (2 at 3.12, 2 at 3.14 and 2 at 3.18 Å)", "Si1": "4 Nb (2 at 2.63 and 2 at 2.87 Å), 5 Ti (4 at 2.64 and 1 at 2.71 Å) and 2 Si at 2.94 Å", "Si2": "3 Nb (2 at 2.63 and 1 at 2.78 Å), 6 Ti (4 at 2.65 and 2 at 2.84 Å) and 2 Si at 2.94 Å", "Si3": "4 Nb (1 at 2.58, 1 at 2.64 and 2 at 2.77 Å) and 5 Ti (1 at 2.60, 2 at 2.61 and 2 at 2.65 Å)", "Si4": "5 Nb (1 at 2.59, 2 at 2.65 and 2 at 2.77 Å) and 4 Ti (2 at 2.60 and 2 at 2.63 Å)"}, "lowest_mixture_of_other_formulas": [{"formula": "TiNb4Si3", "space_group": "I4/mcm", "share_of_atoms": 0.625, "formation_energy_eV_per_atom": -0.801, "structure_is_from": "our own calculations"}, {"formula": "Ti5Si3", "space_group": "P6_3/mcm", "share_of_atoms": 0.375, "formation_energy_eV_per_atom": -0.802, "structure_is_from": "the Materials Project"}], "energy_above_that_mixture_meV_per_atom": 70}, "notes_on_the_results": {"notes": ["DFT reaches this structure both by itself and after a learned potential has taken the relaxation's first steps. No distortion of lower symmetry was looked for, except any that an order of spins or orbitals brings, so the crystal may be unstable against one.", "No lower state came from starting with parallel or opposed spins. The first, coarse run had moments, which died in the relaxation."]}, "run_times": {"relaxation_and_ground_state": ["The learned potential PET-MAD, first guess at the structure, which DFT may not use (16 atoms): 10 s on 4 vCPUs (Intel Xeon).", "r²SCAN single point, 3 runs (16 atoms): from 22 s (144 k-points, light settings) to 36 s (45 k-points, spin-polarised) on 4 vCPUs (AMD EPYC), summing to 91 s.", "r²SCAN single point, 9 runs: from 8 s (16 atoms, 144 k-points, spin-polarised, light settings) to 32 s (32 atoms, 72 k-points, spin-polarised, light settings) on 16 vCPUs (AMD EPYC), summing to 3.0 min.", "r²SCAN relaxation, 3 runs (16 atoms): from 14 s (72 k-points, 6 steps) to 58 s (150 k-points, spin-polarised, 9 steps) on 16 vCPUs (AMD EPYC), summing to 2.1 min.", "r²SCAN single point with band energies (16 atoms, 192 k-points, bands at 172 k-points): 29 s on 16 vCPUs (AMD EPYC).", "Together these used 96 vCPU-minutes."]}}